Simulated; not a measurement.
{"formula": "TiMnCu4Al2", "space_group": "P4/mmm", "property": "plasma frequency and Fermi velocity", "method": {"name": "r²SCAN", "program": "The DFT code and BoltzTraP2 26.3.1", "known_error": "In our tests on 28 metals, its plasma frequencies missed the measured ones by 13% in the median and were mostly too high, most of all in the magnets Fe and FeSn, at 1.7 and 2.6 times the measured."}, "notes": ["BoltzTraP2 interpolated the bands from 189 irreducible k-points. The sums over the Fermi surface are at 300 K, without spin–orbit coupling. The plasma frequency is Drude's, unscreened. All electrons are taken to have one mean free path λ, which isn't calculated. Correlations that make electrons heavier are left out.", "These are the figures of the magnetic order that is given, and can change much with that order.", "The remaining notes are on the crystal's structure and ground state.", "r²SCAN can give a metal moments that are too large, or that the real one lacks, and can choose the wrong order."], "values": {"plasma_frequency_eV": 4.37, "rms_fermi_velocity_1e5_m_per_s": 5.07, "resistivity_times_mean_free_path_1e-16_ohm_m2": 14.8, "lowest_plasma_frequency_eV": 4.3, "highest_plasma_frequency_eV": 4.52, "resistivity_times_mean_free_path_along_best_axis_1e-16_ohm_m2": 12.9, "resistivity_times_mean_free_path_along_worst_axis_1e-16_ohm_m2": 16.0, "spin_polarisation_of_current_percent": -5}, "structure": {"cell": {"a": 4.234, "c": 5.892}, "sites": [["Ti", "1a", 0, 0, 0], ["Mn", "1d", 0.5, 0.5, 0.5], ["Cu", "4i", 0, 0.5, 0.2494], ["Al", "1b", 0, 0, 0.5], ["Al", "1c", 0.5, 0.5, 0]], "relaxed_in": "r²SCAN", "starting_structure": "a calculated one from the Open Quantum Materials Database"}, "ground_state": {"method": "r²SCAN", "program": "dft", "energy_above_hull_meV_per_atom": 15, "magnetic_order": "ferromagnetic"}, "notes_on_the_results": {"notes": ["The plasma frequency is 4.30 eV in the ab plane and 4.52 along c, with a root mean square of 4.37.", "The resistivity times λ is 16.0 × 10⁻¹⁶ Ω m² in the ab plane and 12.9 along c, with a harmonic mean of 14.8.", "The mean plasma frequency is 3.02 eV for the majority spin and 3.16 eV for the minority spin, which add in squares. In these sums the two spins have 0.24 and 0.13 states per eV and atom, with root-mean-square velocities of 4.34 and 6.19 × 10⁵ m/s. With one relaxation time, the current's spin polarisation is 5%, in favour of the minority spin."]}, "run_times": {"this_property": ["r²SCAN single point with band energies, 3 runs (8 atoms, 1,152 k-points, spin-polarised): from 13 s (bands at 84 k-points) to 15 s (bands at 320 k-points) on 16 vCPUs (AMD EPYC), summing to 43 s.", "BoltzTraP2, band interpolation and Boltzmann transport, 2 runs (8 atoms, 9 bands): 8 s (84 irreducible k-points) and 10 s (189 irreducible k-points) on 4 vCPUs (AMD EPYC).", "Together these used 13 vCPU-minutes."]}}